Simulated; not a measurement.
{"title": "A matched pair for the selective deposition of HfO₂: HfCl₄, with no inhibitor, on Cu(100) and on SiO₂", "precursor": "HfCl₄ [hafnium tetrachloride]", "series": ["Selective deposition: HfCl₄ [hafnium tetrachloride], with no inhibitor, on two surfaces. The first is each member in turn, and the second is amorphous SiO₂ with 4.1 OH per nm²", "Selective deposition: each precursor, with no inhibitor, on two surfaces. The first is bare Cu(100), and the second is amorphous SiO₂ with 4.1 OH per nm²"], "method": "Plane-wave PAW DFT, on periodic slabs. Learned potentials quenched any glass and proposed the poses and paths, and r²SCAN+rVV10 refined the lowest, so it gives the structures, bond lengths and charges. The other functionals' energies are single points on those structures, with hybrids only where the slab has a gap. A lower pose or path may exist, and only a few sorts of first reaction were searched.", "known_errors": "Such calculations failed our test of whether they predict a measured selectivity. A kinetic rule, which we fixed beforehand, turned their energies into a call of growth on one surface, on the other, or with no selectivity. It was right for 22 of 50 published cases (44%), where always saying “no selectivity” is right for 25. Of the 25 selective cases it got 6 and had 3 backwards, and it called 9 of the other 25 selective. Where all the functionals agreed it was right for 19 of 38. On 24 further cases it got 11, as does that same guess. This tests the slabs, the energies and that rule together, and says nothing of any one energy's accuracy. The simpler comparisons of rates that are given here weren't tested themselves, and neither they nor the methods' agreement should be read as a forecast of whether or where a film grows. Each surface is one small, ideal patch, which is taken to stay as it is. A rate is that of the most reactive site that was found, however scarce, so a face with few such sites can seem as reactive as one with many. Steps, grain boundaries, dirt, later reactions, the precursor's decomposition in the gas and the growth of nuclei are left out, so a ratio of first steps' rates isn't a film's selectivity. This method's transition states missed our check against measurements: r²SCAN+rVV10 put 18 of 19, mostly of small molecules on silicon and metals, lower against the gas than experiments do, and was off by 0.38 eV on average (76% of their mean size, or 3.7 decades in a rate at 250 °C), and rev-vdW-DF2 by 0.30 eV (59%). A second check judged r²SCAN+rVV10's mean errors by pass marks that we fixed beforehand. Its measurements are mostly of small molecules, and its desorptions mostly of weakly bound ones, near 200 K. The 55 free-energy barriers to desorption from metals were 22% off, mostly too high, which passes, but is no better than guessing one value for all (rev-vdW-DF2 was 30% off, mostly too low, and misses). Without Au and Ag r²SCAN+rVV10's error is 32%, which would miss. The 31 on bare oxides and graphite were 18% off, which passes (rev-vdW-DF2 was 29% off, and misses). The 20 prefactors of desorption were 1.5 decades off, mostly too high, which only just passes, but is no better than guessing one value for all. The 16 free-energy barriers to a first reaction on metals were 26% off, mostly too low, which misses (rev-vdW-DF2 was 26% off, mostly too low, and misses). The 14 free-energy barriers to a layer's decomposition on metals were 51% off, mostly too high, which misses, and is no better than guessing one value for all (rev-vdW-DF2 was 50% off, and misses). The worst was four times too high, in a perfect layer that left its fragments no free site, and 3 more layers gave no value. The 10 chances that a precursor reacts at a collision were 4.2 decades off, too high in 8, which misses, and is no better than guessing one value for all (rev-vdW-DF2 was 4.0 decades off, too high in 8, and misses). About half of those references are our estimates from the dose that saturates a face, whereas the calculation is for its best site. The 12 chances that H₂ or CH₄ reacts at a collision with a metal were 1.6 decades off, too high in 12, which passes (rev-vdW-DF2 was 1.0 decades off, too high in 10, and passes). The 43 full layers' densities were 27% off, which misses. On metals the outcome was right for 42 of 43 molecules that react on heating, and 18 of 27 that leave whole, which misses. Another 5 of its slowest cases hadn't ended. No rate was checked for a precursor of Mo, Ru or Hf, on a native oxide, or for any precursor on a layer. The SiO₂ slab isn't in its lowest form. The values here count from the slab as it was prepared, unless they say otherwise.", "definitions": "Energies are electronic ones, in eV, with no zero-point term. A binding energy, a top and a reaction energy count from the surface and the molecule apart, and are negative where they lie lower. A reaction's top is its highest saddle, or what stands in for one, and its products may lie higher still. Its barrier is that top above the whole molecule's bound state, as it's given. No barrier was searched between that state and the gas or a path's start, so the desorption barrier is taken as the binding's size. A reaction's values are those of the site where its path was followed, and its product may lie lower at another. A table of the fastest reaction's rates takes each method's own fastest at each temperature. A star marks what is bound to the surface, and ·H a molecule or ligand that has taken up a hydrogen.", "rates": {"about": "Rates are by transition-state theory, from each named method's energies on r²SCAN+rVV10's structures, with a value for each temperature. The spread is the range of the methods' logarithms. rev-vdW-DF2 and optB88-vdW are close kin, so their agreement shows little. Gases are ideal, with their translation, rigid rotation, symmetry number and spin. Calculated vibrations are r²SCAN+rVV10's harmonic ones, of the whole molecule and of the surface's light atoms that it engages. A small imaginary one counts as real, and any under 50 cm⁻¹ is raised to that. Every site is taken to cover 0.2 nm², to match the calculated one, to ignore its neighbours and to trap each molecule that strikes it while it's empty. Desorption follows from that by detailed balance. “At once” marks a constant over kT/h, about 10¹³ s⁻¹, where this theory fails and no spread is given. A reaction's rate is how fast an unreacted site is converted for good, if that were its only reaction. A product can fall back until its by-product leaves, or until a further step uses it up, which is assumed to take a second. Only the time that a site spends unreacted is counted, so a rate can exceed that step's. The rate includes the wait for a molecule, so it can't exceed the collisions, and methods that all reach that limit may still differ on the barrier. Tunnelling, other conformers and a weakly bound molecule's free gliding are left out, so the spread isn't the whole error. These are single steps on an ideal face, and not rates of growth.", "celsius": [150, 250, 350], "pressures_Pa": {"precursor": 10}}, "surfaces": {"Cu(100)": {"is": "bare Cu(100)", "work_function_eV": {"r²SCAN+rVV10": 4.66}}, "SiO₂": {"is": "amorphous SiO₂ with 4.1 OH per nm²", "note": "This is one patch of 1.5 nm² of one glass, whose sites differ from each other and from other patches'. It has strained small rings, and hollows about 5 Å deep.", "slab's_band_edges_from_the_vacuum_eV": {"r²SCAN+rVV10": {"highest_filled": -8.15, "lowest_empty": -1.93}, "HSE06-D3(BJ)": {"highest_filled": -9.09, "lowest_empty": -1.75}}}}, "precursor_on_the_clean_surfaces": {"Cu(100)": {"cell": "1.01 nm², 64 atoms before the gas, 4×4 k-points and 510 eV", "whole_molecule": {"held_by": "5 bonds between its Hf and the face's Cu and 4 bonds between its Cl and the face's Cu", "shortest_distances_Å": {"its Hf to the face's Cu": 2.42, "its Cl to the face's Cu": 2.42}, "its_most_stretched_bond": "Hf–Cl, by 7%", "bader_charge_of_the_bound_molecule_e": -0.44, "binding_energy_eV": {"r²SCAN+rVV10": -1.71, "rev-vdW-DF2": -1.09, "optB88-vdW": -1.16, "spread": "0.62 eV (36%)"}, "vibrations": "calculated", "desorption": {"log10_prefactor_per_second_at_250_C": 17.0, "log10_rate_constant_per_second": {"r²SCAN+rVV10": [-2.1, 1.6, 4.1], "rev-vdW-DF2": [5.3, 7.6, 9.1], "optB88-vdW": [4.5, 6.9, 8.5], "spread": [7.4, 6.0, 5.0]}}}, "fastest_reaction_by_r²SCAN+rVV10_at_250_C": {"equation": "HfCl₄ → HfCl₃* + Cl*", "doubts": ["Some of these results are doubtful; see the notes after them."], "sort": "scission of its Hf–Cl bond", "lengths_at_its_top_Å": {"Hf–Cl, parting": 3.28}, "bader_charge_of_the_gas's_atoms_at_its_end_e": -0.3, "barrier_eV": {"r²SCAN+rVV10": 0.35, "rev-vdW-DF2": 0.28, "optB88-vdW": 0.31, "spread": "0.07 eV (20%)"}, "top_eV": {"r²SCAN+rVV10": -1.36, "rev-vdW-DF2": -0.81, "optB88-vdW": -0.85, "spread": "0.55 eV (40%)"}, "reaction_energy_eV": {"r²SCAN+rVV10": -1.44, "rev-vdW-DF2": -0.89, "optB88-vdW": -0.94, "spread": "0.55 eV (38%)"}, "vibrations": "calculated", "log10_prefactor_per_second_at_250_C": 13.5, "notes_on_the_results": {"doubts": ["By r²SCAN+rVV10 at 250 °C its product mostly falls back, so its rate rests on the assumed further step, and would be higher if that is quicker, as when its parts move apart on the metal or one of them desorbs."]}}, "log10_rate_of_the_fastest_reaction_per_site_per_second": {"r²SCAN+rVV10": [-2.1, -1.5, -1.4], "rev-vdW-DF2": [-2.4, -4.2, -5.5], "optB88-vdW": [-1.9, -3.7, -5.0], "spread": [0.5, 2.7, 4.1]}}, "SiO₂": {"cell": "1.45 nm², 101 atoms before the gas, 1×1 k-points and 540 eV", "whole_molecule": {"held_by": "2 bonds between its Hf and the face's O and 2 hydrogen bonds between its Cl and the face's H", "shortest_distances_Å": {"its Hf to the face's O": 2.32, "its Cl to the face's H": 2.36}, "its_most_stretched_bond": "Hf–Cl, by 6%", "bader_charge_of_the_bound_molecule_e": -0.04, "binding_energy_eV": {"r²SCAN+rVV10": -1.32, "rev-vdW-DF2": -1.03, "optB88-vdW": -1.28, "HSE06-D3(BJ)": -1.36, "ωB97M-V": -1.44, "spread": "0.41 eV (31%)"}, "vibrations": "calculated", "desorption": {"log10_prefactor_per_second_at_250_C": 17.4, "log10_rate_constant_per_second": {"r²SCAN+rVV10": [3.0, 5.7, 7.6], "rev-vdW-DF2": [6.4, 8.5, 9.9], "optB88-vdW": [3.5, 6.2, 8.0], "HSE06-D3(BJ)": [2.5, 5.4, 7.3], "ωB97M-V": [1.6, 4.6, 6.7], "spread": [4.8, 3.9, 3.2]}}}, "fastest_reaction_by_r²SCAN+rVV10_at_250_C": {"equation": "O–H* + HfCl₄ → O–HfCl₃* + HCl", "sort": "exchange of its Cl with the face's O–H", "lengths_at_its_top_Å": {"O–H, parting": 1.39, "H–Cl, forming": 1.43, "Hf–O, forming": 2.1}, "barrier_eV": {"r²SCAN+rVV10": 0.59, "rev-vdW-DF2": 0.57, "optB88-vdW": 0.59, "HSE06-D3(BJ)": 0.63, "ωB97M-V": 0.72, "spread": "0.15 eV (25%)"}, "top_eV": {"r²SCAN+rVV10": -0.73, "rev-vdW-DF2": -0.47, "optB88-vdW": -0.69, "HSE06-D3(BJ)": -0.73, "ωB97M-V": -0.72, "spread": "0.26 eV (36%)"}, "reaction_energy_with_the_by_product_in_the_gas_eV": {"r²SCAN+rVV10": -0.56, "rev-vdW-DF2": -0.43, "optB88-vdW": -0.59, "HSE06-D3(BJ)": -0.66, "ωB97M-V": -0.67, "spread": "0.24 eV (43%)"}, "desorption_barrier_of_the_by_product_eV": {"r²SCAN+rVV10": 0.5, "rev-vdW-DF2": 0.4, "optB88-vdW": 0.49, "HSE06-D3(BJ)": 0.43, "ωB97M-V": 0.49, "spread": "0.10 eV (20%)"}, "vibrations": "calculated", "log10_prefactor_per_second_at_250_C": 12.5}, "log10_rate_of_the_fastest_reaction_per_site_per_second": {"r²SCAN+rVV10": [4.2, 4.1, 4.0], "rev-vdW-DF2": [4.1, 3.7, 3.1], "optB88-vdW": [4.2, 4.1, 4.0], "HSE06-D3(BJ)": [4.2, 4.1, 4.0], "ωB97M-V": [4.1, 4.1, 4.0], "spread": [0.1, 0.4, 0.9]}}}, "comparison": {"about": "These are calculated steps on ideal slabs, and no forecast of whether or where a film grows, even where the methods agree. A rule that we built on such steps called 22 of 50 published cases of selective deposition rightly (44%), where always saying “no selectivity” gets 25. What follows comes from the same states as the rates above. The precursor's uptake is how often an empty site gains it for at least a second. Where the bound molecule stays that long, every collision is assumed to count, less any that a calculated saddle before that state turns back. Otherwise it's the collisions times the chance of its likeliest reaction that leaves its central atom there. It has a range where a product can fall back or carry that atom off, or where the whole molecule, if it ignored its neighbours, would fill most sites but leaves within a second, as the further step that uses that state up takes a second or no time. Where r²SCAN+rVV10 has a by-product leave within that second, its calculated exit is the further step, and gives no range.", "log10_of_the_precursor's_uptake_on_Cu(100)_over_that_on_SiO₂": {"r²SCAN+rVV10": [0.0, "-3.1 to 0.0", "-5.1 to 0.0"], "rev-vdW-DF2": ["-6.5 to 0.1", "-7.9 to 0.4", "-8.5 to 1.0"], "optB88-vdW": ["-5.9 to 0.0", "-7.8 to 0.0", "-9.0 to 0.1"], "spread": [6.5, 4.8, 3.9]}, "at_250_C": "By r²SCAN+rVV10, on Cu(100) the precursor is taken up by reacting (HfCl₄ → HfCl₃* + Cl*), at about 10^1 s⁻¹, or at about 10^4 s⁻¹ if the whole molecule, which fills most sites but leaves within a second, is used up at once. On Cu(100) that uptake is an empty site's, but most sites hold the whole molecule, and so react at about 10^-1 s⁻¹. On SiO₂ the precursor is taken up by reacting (O–H* + HfCl₄ → O–HfCl₃* + HCl), at about 10^4 s⁻¹. Its calculated uptake is left undecided between the two by all 3 methods. It's over 1 s⁻¹ on both by r²SCAN+rVV10."}, "run_times": {"about": "Measured hours of all the calculations that this pair draws on, most of which other records share. A card is a GPU.", "programs": ["dft", "dft", "PET-MAD-S 1.6.0", "simple-dftd3 1.7"], "r²SCAN+rVV10": {"core_hours": 158.31}, "rev-vdW-DF2": {"core_hours": 7.99}, "optB88-vdW": {"core_hours": 8.8}, "HSE06-D3(BJ)": {"core_hours": 0.09, "card_hours": 0.02}, "ωB97M-V": {"core_hours": 0.2, "card_hours": 0.05}, "searches, and other runs": {"core_hours": 46.81, "card_hours": 0.03}}}